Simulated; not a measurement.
{"formula": "Ca4AgGa", "space_group": "P4/mmm", "property": "electric field gradients and quadrupole couplings", "method": {"name": "r²SCAN", "program": "dft", "known_error": "In our tests on 74 crystals, 83 quadrupole couplings of various elements lay typically 10% from the measured ones, and within 25% four times in five, though small ones can be far off."}, "notes": ["The gradients are for atoms at rest. Vzz is the tensor's principal value of largest size. A coupling is the size of eQVzz/h, for the isotope's tabulated quadrupole moment Q (Stone, IAEA, INDC(NDS)-0833, 2021). A site's number counts its element's sites in the structure's order."], "caution": "Some of these results are doubtful; see the notes after them.", "values": {"sites": {"Ca1": {"Vzz_1e21_V_per_m2": -0.01}, "Ca2": {"Vzz_1e21_V_per_m2": 0.32, "asymmetry": 0.0, "isotope": "43Ca", "quadrupole_coupling_size_MHz": 0.318, "highest_NQR_line_MHz": 0.068}, "Ag": {"Vzz_1e21_V_per_m2": -1.72, "asymmetry": 0.0}, "Ga": {"Vzz_1e21_V_per_m2": -3.57, "asymmetry": 0.0, "Vzz_axis": "along c", "isotope": "69Ga", "quadrupole_coupling_size_MHz": 14.8, "highest_NQR_line_MHz": 7.38}}}, "structure": {"cell": {"a": 3.686, "c": 13.485}, "sites": [["Ca", "2g", 0, 0, 0.3679], ["Ca", "2h", 0.5, 0.5, 0.1347], ["Ag", "1a", 0, 0, 0], ["Ga", "1d", 0.5, 0.5, 0.5]], "relaxed_in": "r²SCAN", "starting_structure": "a calculated one from the Alexandria database"}, "ground_state": {"method": "r²SCAN", "program": "dft", "energy_above_hull_meV_per_atom": 52, "magnetic_order": "none"}, "notes_on_the_results": {"notes": ["By Löwdin's projections, Ga's p orbital along the axis of Vzz holds 1.04 electrons, and the two across it 0.78 each on average. These counts move charge from anions to cations, so they compare only between sites with like neighbours, and to about 0.03 electron. In our tests such counts followed large changes of a gradient, but not always those of about 10%.", "At Ca1, Ca2 and Ag, a coarser mesh of k-points may change the gradient by up to a quarter, or by 0.04 × 10²¹ V/m² where it is small.", "At Ca1 the asymmetry comes out as 0.00, and 43Ca's coupling and highest NQR line as 0.011 and 0.002 MHz. Only Vzz is given as a value, and it shows only that the gradient is near zero, since in a metal so small a one may be mostly the k-mesh's noise."]}, "run_times": {"this_property": ["r²SCAN single point with electric field gradients (6 atoms, 2,166 k-points): 7 s on 16 vCPUs (AMD EPYC).", "r²SCAN single point with electric field gradients (6 atoms, 1,014 k-points): 18 s on 4 vCPUs (AMD EPYC).", "r²SCAN single point (6 atoms, 484 k-points): 15 s on 4 vCPUs (AMD EPYC).", "Together these used 4.1 vCPU-minutes."]}}